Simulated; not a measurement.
{"material": "amorphous SiO₂/largely crystalline HfO₂ with an oxide layer of 50% Dy and 50% La, at 3.6×10¹⁴ cations/cm²", "family": "thinner and thicker dipole layers between amorphous silica and largely crystalline hafnia", "design": {"dopant": "La", "codopant": "Dy", "share": 50, "cations": 4}, "added_cations_1e14_per_cm2": {"Dy": 1.81, "La": 1.81}, "method": "Learned potentials made this structure. NEP89 quenched the two films, and PET-MAD relaxed them, and then, with every mass set to 25 u, melted the middle of the stack at 5000 K, held it at 3200 K for 4.5 ps, cooled it to 1400 K in 9 ps and then to 100 K, and relaxed it. r²SCAN in our DFT code at 500 eV (PAW, Γ point, dipole correction) then relaxed it for up to 12 steps, towards 0.12 eV/Å. Atoms tagged 0 stayed where the potentials put them, and those tagged 2 moved as one body. The undoped stacks' and crystalline oxides' values were calculated beforehand in our DFT code, with the same PAW files. A threshold shift is the vacuum step of a blank, which is the same stack with a layer of HfO₂, less this stack's. The learned potential is poor for open 4f shells, so it melted Y in place of Dy, and only the DFT relaxation tells the two apart. There Dy is trivalent, with its 4f electrons held in the core, so their levels are left out of the gap. The blank's layer has as many cations as this one. What HSE06 adds to the blank is taken from a blank with eight. No cell was tested for whether bonds still join the silica to the hafnia.", "check_against_measurements": "At this dose the method failed its check. With La, Al and Y, mean shifts from the blank were 0.165 V off, where predicting no shift gives 0.166, though the three came out in the measured order. From the stack with no layer, which wasn't the check's zero, they were 0.05 V off. The measured values were interpolated or scaled from other doses, and the other elements and quantities are unchecked at this one. Measured with Dy alone, in other stacks: about −0.25 V from a 1 nm cap, of which an unknown share reached the interface (Van Elshocht et al., Journal of Vacuum Science and Technology B 27, 209, 2009). Measured with La alone, in other stacks: −55 mV for each 10¹⁴/cm² (Suarez-Segovia et al., IEEE Electron Device Letters), and −0.35 V from a cap of unknown dose (Sato et al., VLSI Symposium 2008).", "limits": "There is no silicon channel, gate metal or fixed charge, and the layer was put at the interface by hand. The potentials have no explicit long-range electrostatics. PET-MAD's energies favour large dipoles more than r²SCAN's do, so it probably exaggerates differences between layers. The slab's free faces can set its gap. The melt's height is fixed by an assumed volume for each oxide, which the added thickness mostly repeats.", "note": "This is one small glass. Its step scatters from glass to glass by 0.6 to 1.2 V, depending on the layer, so only the mean of many is a prediction. A state's shares are as our DFT code divides it among the atoms, and another division would give other shares.", "caution": "Some of these results are doubtful; see the notes after them.", "zero_of_the_shifts": "The blank only adds HfO₂ to HfO₂, which should shift nothing, yet its vacuum step lies 0.21 ± 0.05 V from that of the stack with no layer, for an unknown cause. So the zero of these shifts is unsure by about that much, and those from the blank were mostly more negative than the measured ones.", "threshold_shift_of_all_cells_V": {"mean": -0.312, "standard_error": 0.072, "cells": 128, "mean_from_the_stack_with_no_layer": -0.099}, "r2SCAN": {"vacuum_step_hafnia_less_silica_eV": -0.585, "slab_gap_eV": 4.539, "highest_filled_state_shares": {"O": 0.95, "Si": 0.0, "Hf": 0.04, "Dy": 0.0, "La": 0.0}, "lowest_empty_state_shares": {"O": 0.39, "Si": 0.0, "Hf": 0.6, "Dy": 0.0, "La": 0.01}, "threshold_shift_V": -0.666, "largest_force_left_eV_per_angstrom": 0.795, "dopants": {"Dy": {"effective_coordination_number": 5.45, "oxygen_bond_angstrom": 2.27, "share_of_its_oxygens_on_Si": 0.25, "share_of_its_oxygens_on_Hf": 0.92}, "La": {"effective_coordination_number": 4.88, "oxygen_bond_angstrom": 2.385, "share_of_its_oxygens_on_Si": 0.4, "share_of_its_oxygens_on_Hf": 0.8}}, "Si_O_Si_bridges": 43, "oxygens_on_one_Si": 10, "O_O_bonds": 0}, "structure_from_the_learned_potentials": {"cell_angstrom": [10.5, 10.5, 28.0], "elements": "O O Si O O O O O O Si Si Si Si O O Si O Si O O O Si Si O O Si O O Si O O O O Si O Si Si O O Si O O O O O O O O Si O O O Si O O O O Si Si Si Si O Si Si O O O O O Si O O Hf O O Hf O Hf Hf O O O Hf Hf O O Hf O Hf O Hf O O O Hf O Hf O O O O O Hf O O O O O O O O O O O O O O O O Hf O O Hf Hf O O O Hf O O Hf Hf O O O Hf O O Hf Hf O Hf Hf Hf Dy Dy O O O La O La O O", "tags": "1100100101001000111011101110101010011110011010010110010101100001001110102121212121212111222222121111122122221112111121111112112222112222122121221111111111", "positions_angstrom": [[0.462, 3.105, 12.307], [4.483, 8.708, 9.912], [0.344, 5.976, 6.231], [9.718, 9.804, 5.419], [4.631, 1.6, 9.981], [4.152, 6.838, 7.918], [7.251, 0.693, 5.304], [8.826, 4.384, 11.349], [0.529, 8.757, 7.538], [6.123, 1.179, 10.556], [0.458, 9.596, 8.91], [3.5, 6.407, 6.491], [4.912, 5.323, 11.761], [6.832, 5.11, 6.781], [0.654, 3.058, 7.962], [5.507, 4.121, 6.649], [6.874, 10.468, 9.772], [9.454, 8.408, 11.265], [7.813, 5.549, 9.165], [6.113, 8.684, 7.923], [1.83, 2.328, 10.243], [5.189, 3.132, 9.68], [7.964, 5.614, 10.779], [4.323, 5.068, 6.034], [0.421, 8.448, 11.989], [1.583, 9.468, 11.523], [4.487, 5.028, 13.267], [5.189, 3.599, 8.157], [0.556, 2.09, 9.258], [5.562, 2.706, 5.777], [6.508, 5.674, 11.504], [8.28, 10.356, 7.507], [8.671, 2.126, 12.846], [6.818, 10.139, 8.19], [4.544, 0.043, 5.387], [1.66, 2.083, 11.851], [3.596, 2.019, 14.202], [5.401, 8.553, 12.477], [9.66, 9.134, 9.808], [5.759, 1.071, 5.941], [3.595, 9.379, 7.538], [3.996, 6.61, 11.322], [6.713, 2.689, 10.218], [9.48, 6.137, 7.16], [2.848, 2.522, 12.815], [8.721, 3.647, 7.511], [3.735, 7.748, 5.529], [1.719, 9.321, 9.915], [0.486, 8.895, 5.904], [9.728, 2.193, 10.229], [8.838, 6.937, 11.11], [1.92, 6.02, 6.708], [4.563, 8.34, 8.342], [7.411, 2.07, 15.277], [1.916, 9.595, 5.459], [4.512, 4.207, 10.652], [0.292, 7.362, 5.334], [4.255, 8.175, 11.395], [8.676, 2.675, 14.443], [8.717, 0.44, 6.035], [3.476, 9.358, 5.909], [0.119, 4.393, 5.752], [10.071, 3.192, 6.746], [9.452, 2.95, 11.666], [9.642, 1.796, 6.034], [0.574, 0.648, 8.534], [2.992, 8.932, 12.154], [1.313, 0.486, 12.012], [6.108, 0.772, 12.094], [8.234, 5.179, 7.648], [8.491, 9.212, 12.27], [5.866, 0.78, 7.537], [6.711, 5.898, 21.17], [8.487, 0.203, 16.925], [4.962, 7.012, 20.879], [6.849, 9.792, 13.072], [6.71, 4.525, 22.642], [5.004, 4.677, 18.544], [1.464, 3.235, 22.27], [10.236, 5.272, 19.048], [3.213, 4.526, 22.641], [4.483, 8.687, 16.575], [8.462, 8.485, 22.266], [6.92, 1.521, 17.246], [1.465, 9.74, 20.683], [8.623, 2.543, 18.042], [8.443, 4.463, 18.533], [1.066, 2.774, 17.731], [3.211, 5.898, 21.167], [3.212, 9.775, 22.642], [10.212, 0.652, 21.166], [10.212, 4.528, 22.643], [3.212, 2.085, 22.696], [6.712, 7.335, 22.695], [2.982, 1.737, 17.219], [1.464, 4.489, 20.686], [3.224, 7.039, 17.131], [0.052, 6.163, 14.268], [3.11, 8.471, 18.574], [6.191, 3.453, 17.476], [3.463, 3.335, 18.341], [8.46, 4.49, 20.687], [8.462, 3.234, 22.269], [0.138, 8.248, 18.272], [10.212, 2.086, 22.694], [3.211, 7.334, 22.692], [4.962, 1.763, 20.879], [10.212, 7.338, 22.694], [8.795, 5.067, 16.756], [1.834, 5.537, 16.818], [4.98, 6.027, 16.934], [8.46, 9.739, 20.682], [6.573, 0.511, 19.011], [10.259, 0.387, 19.019], [4.9, 0.866, 17.059], [3.181, 0.542, 19.006], [8.462, 7.014, 20.878], [3.236, 5.792, 19.007], [6.826, 6.442, 14.802], [10.135, 1.423, 17.118], [8.317, 4.258, 14.276], [6.787, 5.552, 19.078], [8.837, 6.145, 15.182], [6.712, 0.649, 21.169], [1.443, 0.328, 16.932], [2.882, 7.259, 15.116], [10.211, 9.778, 22.635], [1.463, 8.485, 22.266], [4.962, 9.736, 20.685], [1.464, 1.766, 20.879], [1.404, 9.62, 18.624], [1.571, 4.517, 18.51], [4.963, 4.487, 20.684], [6.713, 2.085, 22.695], [6.713, 9.776, 22.641], [4.963, 8.482, 22.268], [6.455, 8.464, 18.205], [8.462, 1.766, 20.878], [3.212, 0.649, 21.17], [6.398, 7.779, 16.256], [1.462, 7.015, 20.877], [4.882, 9.767, 18.46], [10.211, 5.9, 21.17], [4.963, 3.234, 22.268], [3.914, 9.066, 14.482], [8.638, 9.069, 18.403], [3.18, 0.507, 14.566], [8.381, 7.801, 16.396], [10.014, 2.276, 15.257], [5.947, 4.195, 14.982], [6.248, 9.33, 14.879], [1.95, 5.186, 14.435], [5.129, 2.329, 14.072], [3.015, 2.937, 15.47]]}, "structure_after_r2SCAN": {"cell_angstrom": [10.5, 10.5, 28.0], "elements": "O O Si O O O O O O Si Si Si Si O O Si O Si O O O Si Si O O Si O O Si O O O O Si O Si Si O O Si O O O O O O O O Si O O O Si O O O O Si Si Si Si O Si Si O O O O O Si O O Hf O O Hf O Hf Hf O O O Hf Hf O O Hf O Hf O Hf O O O Hf O Hf O O O O O Hf O O O O O O O O O O O O O O O O Hf O O Hf Hf O O O Hf O O Hf Hf O O O Hf O O Hf Hf O Hf Hf Hf Dy Dy O O O La O La O O", "tags": "1100100101001000111011101110101010011110011010010110010101100001001110102121212121212111222222121111122122221112111121111112112222112222122121221111111111", "positions_angstrom": [[0.75, 3.122, 12.264], [4.51, 8.658, 9.923], [0.344, 5.976, 6.231], [9.718, 9.804, 5.419], [4.74, 1.628, 10.029], [4.152, 6.838, 7.918], [7.251, 0.693, 5.304], [9.014, 4.441, 11.468], [0.529, 8.757, 7.538], [6.278, 1.226, 10.52], [0.458, 9.596, 8.91], [3.5, 6.407, 6.491], [5.06, 5.295, 11.772], [6.832, 5.11, 6.781], [0.654, 3.058, 7.962], [5.507, 4.121, 6.649], [6.942, 10.476, 9.739], [9.417, 8.503, 11.314], [7.911, 5.503, 9.201], [6.113, 8.684, 7.923], [1.99, 2.247, 10.187], [5.262, 3.156, 9.68], [8.094, 5.614, 10.814], [4.323, 5.068, 6.034], [0.403, 8.45, 12.002], [1.606, 9.4, 11.508], [4.656, 4.724, 13.214], [5.189, 3.599, 8.157], [0.673, 2.085, 9.237], [5.562, 2.706, 5.777], [6.649, 5.587, 11.542], [8.28, 10.356, 7.507], [9.037, 1.948, 12.683], [6.818, 10.139, 8.19], [4.544, 0.043, 5.387], [1.845, 1.977, 11.798], [3.847, 1.716, 14.177], [5.453, 8.882, 12.533], [9.661, 9.192, 9.834], [5.759, 1.071, 5.941], [3.595, 9.379, 7.538], [4.242, 6.682, 11.569], [6.819, 2.754, 10.133], [9.48, 6.137, 7.16], [3.095, 2.202, 12.783], [8.721, 3.647, 7.511], [3.735, 7.748, 5.529], [1.726, 9.269, 9.893], [0.486, 8.895, 5.904], [9.879, 2.317, 10.19], [8.819, 7.022, 11.124], [1.92, 6.02, 6.708], [4.563, 8.34, 8.342], [7.818, 1.064, 14.823], [1.916, 9.595, 5.459], [4.58, 4.286, 10.591], [0.292, 7.362, 5.334], [4.396, 8.284, 11.477], [8.999, 2.131, 14.334], [8.717, 0.44, 6.035], [3.476, 9.358, 5.909], [0.119, 4.393, 5.752], [10.071, 3.192, 6.746], [9.708, 3.003, 11.651], [9.642, 1.796, 6.034], [0.574, 0.648, 8.534], [2.999, 8.881, 12.164], [1.327, 0.437, 11.953], [6.416, 0.874, 12.03], [8.234, 5.179, 7.648], [8.493, 9.335, 12.334], [5.866, 0.78, 7.537], [7.181, 5.354, 21.033], [8.911, -0.312, 16.804], [5.433, 6.467, 20.742], [7.103, 10.19, 13.367], [7.18, 3.981, 22.506], [5.45, 4.134, 18.394], [1.934, 2.69, 22.134], [10.728, 4.723, 18.956], [3.683, 3.981, 22.504], [4.82, 8.222, 16.523], [8.933, 7.94, 22.129], [7.336, 0.975, 17.126], [1.935, 9.195, 20.547], [9.035, 2.053, 17.845], [8.939, 3.968, 18.395], [1.508, 2.241, 17.554], [3.681, 5.354, 21.031], [3.682, 9.231, 22.505], [10.682, 0.107, 21.029], [10.682, 3.983, 22.506], [3.683, 1.54, 22.56], [7.183, 6.79, 22.558], [3.386, 1.194, 17.013], [1.934, 3.945, 20.55], [3.61, 6.547, 17.066], [0.265, 5.71, 14.063], [3.532, 7.943, 18.539], [6.612, 2.934, 17.208], [3.922, 2.806, 18.16], [8.931, 3.945, 20.551], [8.933, 2.69, 22.133], [0.561, 7.728, 18.101], [10.683, 1.542, 22.558], [3.682, 6.79, 22.556], [5.433, 1.218, 20.743], [10.683, 6.793, 22.557], [9.435, 4.689, 16.705], [2.227, 5.072, 16.734], [5.359, 5.527, 16.806], [8.931, 9.195, 20.545], [7.025, 0.027, 18.859], [10.687, -0.135, 18.887], [5.337, 0.345, 16.914], [3.602, 0.035, 18.834], [8.932, 6.469, 20.742], [3.702, 5.253, 18.879], [7.136, 5.961, 14.707], [10.566, 0.889, 17.0], [8.471, 3.659, 14.486], [7.246, 4.989, 18.923], [9.143, 5.667, 15.097], [7.182, 0.104, 21.033], [1.84, -0.235, 16.812], [3.203, 6.905, 15.067], [10.682, 9.233, 22.499], [1.934, 7.94, 22.13], [5.432, 9.192, 20.548], [1.934, 1.222, 20.742], [1.823, 9.086, 18.502], [2.043, 3.963, 18.376], [5.433, 3.943, 20.548], [7.183, 1.54, 22.559], [7.183, 9.231, 22.504], [5.433, 7.938, 22.132], [6.856, 7.979, 18.067], [8.932, 1.221, 20.742], [3.682, 0.104, 21.034], [6.742, 7.362, 16.093], [1.932, 6.47, 20.741], [5.286, 9.259, 18.348], [10.682, 5.355, 21.034], [5.433, 2.689, 22.131], [4.176, 8.776, 14.496], [9.056, 8.55, 18.26], [3.38, 0.29, 14.776], [8.726, 7.345, 16.24], [10.335, 1.762, 15.143], [6.104, 3.84, 14.879], [6.485, 8.917, 14.82], [2.235, 4.869, 14.347], [5.433, 1.768, 14.08], [3.433, 2.731, 15.403]]}, "notes_on_the_results": {"known_limit": "Where our DFT code holds a lanthanide's 4f shell in the core, it uses pslibrary's PAW files with an added f projector. That projector was set by agreement with VASP, so a repeat in VASP isn't wholly independent. "}, "run_times": ["melt and quench of 2 cells with the learned potential PET-MAD, 64 runs (154 atoms): 1,974 to 5,751 s each on 4 vCPUs (AMD EPYC, Intel Xeon).", "r²SCAN relaxation in our DFT code, 128 runs (154 atoms): 101 to 719 s each on 16 vCPUs (AMD EPYC, Intel Xeon).", "HSE06 single point in our DFT code, 4 runs (154 atoms): 476 to 935 s each on 16 vCPUs (AMD EPYC, Intel Xeon)."]}